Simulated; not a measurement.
{"property": "capture of carriers at a defect's level", "host": "α-quartz SiO₂", "formula": "SiO2", "space_group": "P3_221", "defect": "P on a site of Si next to P on a site of Si", "symbol": "P_Si–P_Si", "level": "(-1/-2)", "method": "Every value is calculated by DFT, and not measured, in our plane-wave PAW DFT code. Each is under its method's name: the screened hybrid HSE06; DD-r²SCAN, which is r²SCAN with a share of 1/ε∞ = 0.417 of unscreened exact exchange; the middle-range hybrid HISS; or plain r²SCAN, whose gap is too narrow. The cell has 144 sites, on r²SCAN's lattice, with one mean-value k-point and smooth cutoffs centred on 510 eV (HSE06 and HISS) and 540 eV (DD-r²SCAN and r²SCAN). Each charge's start came from a search of many sites, shapes and spins in r²SCAN and HSE06, on an earlier build. HSE06 relaxed those starts. To find two states that a downhill path joins, one charge's structure is then given the other charge and relaxed. Each method relaxed both states at those spins, and followed each along the line through the minima, with closed shells kept unpolarised. Lower electronic states were searched for at both minima's structures, and not at the other points. The points take a looser SCF tolerance than the default, which moved a test's energy by under 0.2 meV. Where the carrier leaves its orbital on the defect, the difference of the two curves is extended as a straight line. Levels have Kumagai and Oba's correction (Phys. Rev. B 89, 195205), and count from that method's own band edges. The ions beyond the cell are added, as a second vibration that a point charge displaces, to the relaxation energies, Huang–Rhys factors, light, barriers and cross-sections. Cross-sections follow Alkauskas, Yan and Van de Walle (Phys. Rev. B 90, 075202), on each method's anharmonic curves. All take HSE06's electron–phonon coupling with the bands within 26 meV of the edge, uncorrected for the cell's charge, and a point charge's Sommerfeld factor at HSE06's harmonic mean mass. That analysis is by our own code. There is no spin–orbit coupling, dispersion term, vibrational entropy or narrowing of the gap by vibrations.", "lab_check": {"result": "This kind missed most of the marks that were set before it was compared with measurements. Only its levels passed. The figures are HSE06's, mostly for Si, Ge and GaN, and no gate oxide or silicon nitride was checked.", "levels": "Passed in HSE06 and DD-r²SCAN, and missed in the other two. 55 of 57 were found, and missed by 0.13 eV on average (10% of the gap), and by up to 0.67. DD-r²SCAN's missed by 0.13, HISS's by 0.18 and r²SCAN's by 0.28. Differences within a host missed by 0.14 eV, which is 90% of their mean size, though those over 0.2 eV had the right sign in 93% of pairs. The only three in oxides (Ga₂O₃ and ZnO) were all about 0.4 eV too shallow (34 to 71% of their depth). HSE06's gaps of GaN and AlN are 8% too narrow, and the other hybrids' 5 to 16% too wide. Oxides' gaps may be further off.", "relaxation_energies": "Missed. 20 were too large by 0.17 eV on average (53% of the measured mean), as an offset and not a factor, and the other hybrids' were larger still. In GaN about 0.07 eV of that comes from how the measured ones are defined. Changes within a host were good to 28%, and those over 0.1 eV had the right sign in 96% of pairs. Ten phonon energies were 37% too low, largely as they leave out the ions beyond the cell.", "light": "Missed. All 16 energies were too low, by 0.45 eV on average (17%; DD-r²SCAN's missed by 12% and HISS's by 11%) and by up to 1.3 in ZnO, though changes over 0.2 eV within a host all had the right sign. Ten widths in GaN were within 11% on average, but their order was unreliable.", "cross_sections": "Missed badly. 30 of 44 got a value. The 16 that release under three times their relaxation energy were off by a median factor of 10, and by up to 10⁵. The other 14 were off by a median factor of about 6,000, and by up to 10¹⁰ or more, nearly all too low, as were all 7 at attractive centres.", "barriers": "Missed. The cross-sections' own had a value for only 11, which missed by 0.02 eV on average, or as much as their size. Of the 16 classical barriers on the curves, 8 were under 0.1 eV, and the rest were 0.12 to 2.3 eV. So a high barrier or a small cross-section here doesn't show that the real capture is slow."}, "known_error": "A random sample, of 69 levels of 25 defects, was repeated in HSE06 in a cell about twice as large, at one k-point. In gaps over 2 eV the levels moved by 0.3% of the gap on average, the relaxation energies by 1.5% of their mean and the barriers by 5% of theirs. In narrower gaps those were 1.3%, 7% and 27%, the last mostly in a few cases. Cross-sections typically moved under twofold, but at worst by over 10⁵ (in Ge). By the later, fuller set of those repeats, about one in nine distances between the minima, and one in seven Huang–Rhys factors, moved by 10% or more. Searching 26 crossings in all coordinates changed their barriers by about 20% of their mean, and lowered 5 by over 0.1 eV. In a small cell, VASP's HSE06 repeated 172 sums of the two relaxation energies to 0.3% of their mean in the wider gaps, and to 0.5% in the narrower. In one more it ended in another electronic state, and was 55% higher. A barrier that rests on an extended curve is rough. Searching 61 defects again, with three times the random moves, found a lower state at 7 of their 183 stable charges (4%).", "definitions": "Q is the mass-weighted distance along the straight line from the higher charge's minimum (x = 0) to the lower's (x = 1). A charge's relaxation energy is its energy at the other's structure above its own minimum. Its phonon energy is from the cell's curvature along Q about that minimum, and its Huang–Rhys factor counts the phonons in its relaxation. A barrier on the curves is the least classical energy at which the two states meet, with the carrier at its band's edge. Tunnelling or a crossing off the line can make a real activation energy far lower, and a repulsive centre's field adds to it. Marcus's is (released − λ)²/4λ, for the mean relaxation energy λ, where the two are within twofold. A capture is inverted if it releases more than the final charge's relaxation energy. Light's energies are vertical ones, between the level and that band's edge. They're given where they lie in the gap and both charges keep the carrier on the defect, and don't show that it glows. A width is at half height, for a Gaussian. It takes one vibration along the line for all those in the cell, and so is narrower than they would give wherever soft and stiff ones both take part. A cross-section is for direct capture by many phonons alone, into one final structure, and is the coefficient over √(3kT/m), with the density-of-states mass. It leaves out capture through excited or hydrogen-like states, other vibrations, Auger capture and light, so a real one can be far larger. The carrier is taken to be in its band, though many oxides trap holes by themselves. A host's atom between the sites, with an empty site beside it, has sometimes just swung aside by about 1 Å, with its bonds whole. A small v is a vacancy.", "notes_with_values_in_HSE06_unless_they_name_another_method": ["Some of these results are doubtful; see the notes after them."], "band_gap_eV": {"HSE06": 7.82, "DD-r²SCAN": 10.58, "HISS": 8.97, "r²SCAN": 6.61}, "level_above_valence_band_eV": {"HSE06": 6.47, "DD-r²SCAN": 8.31, "HISS": 7.23, "r²SCAN": 5.69}, "distance_between_the_minima_u½Å": {"HSE06": 9.1, "DD-r²SCAN": 9.38, "HISS": 9.11, "r²SCAN": 8.72}, "longest_move_of_an_atom_Å": {"HSE06": 0.99, "DD-r²SCAN": 1.0, "HISS": 0.97, "r²SCAN": 0.93}, "part_of_each_relaxation_energy_from_ions_beyond_the_cell_eV": 0.33, "states": [{"charge": -1, "net_spin_μB": 1, "structure_in_HSE06": "One O lies between the sites, with 2 P at 1.51 to 3.00 Å, 6 O at 2.45 to 2.90 Å and 4 Si at 2.95 to 3.15 Å. One P lies 0.44 Å from a 4-fold site of Si, with 4 O at 1.51 to 1.97 Å. One P lies on a 4-fold site of Si, with 3 O at 1.62 to 1.64 Å. A 2-fold site of O is empty, 1.63 Å from the O, 1.50 Å from the P and 1.53 Å from the P. Only an atom's twelve nearest neighbours are counted, and others may be as near as the last.", "relaxation_energy_eV": {"HSE06": 2.26, "DD-r²SCAN": 2.46, "HISS": 2.4, "r²SCAN": 2.13}, "phonon_energy_meV": {"HSE06": 21, "DD-r²SCAN": 22, "HISS": 22, "r²SCAN": 21}, "Huang_Rhys_factor": {"HSE06": 94.0, "DD-r²SCAN": 99.0, "HISS": 96.0, "r²SCAN": 89.0}}, {"charge": -2, "net_spin_μB": 0, "structure_in_HSE06": "One O lies between the sites, with 1 P at 1.58 Å and 1 Si at 1.82 Å. One P lies between the sites, with 3 O at 1.58 to 1.65 Å. One P lies 0.37 Å from a 4-fold site of Si, with 3 O at 1.62 to 1.65 Å. A 4-fold site of Si is empty, 2.74 Å from the O, 1.23 Å from the P and 2.93 Å from the P. A 2-fold site of O is empty, 2.56 Å from the O, 1.41 Å from the P and 1.52 Å from the P. The two empty sites are 1.62 Å apart.", "relaxation_energy_eV": {"HSE06": 2.46, "DD-r²SCAN": 2.89, "HISS": 2.8, "r²SCAN": 2.15}, "phonon_energy_meV": {"HSE06": 30, "DD-r²SCAN": 29, "HISS": 30, "r²SCAN": 29}, "Huang_Rhys_factor": {"HSE06": 75.0, "DD-r²SCAN": 90.0, "HISS": 85.0, "r²SCAN": 65.0}}], "electron_capture": {"reaction": "P_Si–P_Si(-1) + e⁻ → P_Si–P_Si(-2)", "centre": "repulsive", "energy_released_eV": {"HSE06": 1.35, "DD-r²SCAN": 2.27, "HISS": 1.74, "r²SCAN": 0.92}, "barrier_on_the_curves_eV": {"DD-r²SCAN": 0.06}, "Marcus's_barrier_eV": {"HSE06": 0.11, "DD-r²SCAN": 0.02, "HISS": 0.07, "r²SCAN": 0.17}, "absorbed_light_that_frees_the_carrier_eV": {"HSE06": 3.61, "DD-r²SCAN": 4.73, "HISS": 4.15, "r²SCAN": 3.05}, "doubts_on_the_cross_section": "With the coupling at P_Si–P_Si(-1) instead, HSE06 gives 4.8e-21 cm². A point charge overstates the repulsion of so heavy or weakly screened a carrier.", "direct_multiphonon_cross_section_at_300_K_cm²": {"HSE06": "under 1e-24", "DD-r²SCAN": 1.4e-22, "HISS": 3.3e-24, "r²SCAN": "under 1e-24"}, "in_HSE06": {"coupling_eV_per_u½Å": 0.0005, "coupling_taken_at": "P_Si–P_Si(-2)", "Sommerfeld_factor_at_300_K": 3.5e-05}}, "hole_capture": {"reaction": "P_Si–P_Si(-2) + h⁺ → P_Si–P_Si(-1)", "centre": "attractive", "energy_released_eV": {"HSE06": 6.47, "DD-r²SCAN": 8.31, "HISS": 7.23, "r²SCAN": 5.69}, "barrier_rests_on_an_extended_curve_in": "HSE06 and HISS", "barrier_on_the_curves_eV": {"HSE06": "over 2.5", "DD-r²SCAN": "over 2.5", "HISS": "over 2.5", "r²SCAN": "not found, as too few points count"}, "Marcus's_barrier_eV": {"HSE06": 1.8, "DD-r²SCAN": "over 2.5", "HISS": 2.06, "r²SCAN": 1.47}, "emitted_light_eV": {"HSE06": 4.22, "DD-r²SCAN": 5.85, "HISS": 4.83, "r²SCAN": 3.56}, "its_width_at_0_K_eV": {"HSE06": 0.54, "DD-r²SCAN": 0.55, "HISS": 0.55, "r²SCAN": 0.53}, "doubts_on_the_cross_section": "An attractive centre often captures much faster through its hydrogen-like states.", "direct_multiphonon_cross_section_at_300_K_cm²": {"HSE06": "under 1e-24", "DD-r²SCAN": "under 1e-24", "HISS": "under 1e-24"}, "in_HSE06": {"coupling_eV_per_u½Å": 0.023, "coupling_taken_at": "P_Si–P_Si(-1)", "Sommerfeld_factor_at_300_K": 130.0}}, "agreement_between_methods": {"the_level_lies": {"in the gap's upper half": "HSE06, DD-r²SCAN, HISS and r²SCAN"}, "the_lower_barrier_on_the_curves_is": {"the electron's": "HSE06, DD-r²SCAN and HISS"}, "the_electron's_capture_is": {"not inverted": "HSE06, DD-r²SCAN, HISS and r²SCAN"}, "the_hole's_capture_is": {"inverted": "HSE06, DD-r²SCAN, HISS and r²SCAN"}, "range_of_λ_among_the_hybrids_as_percent_of_its_mean": 13}, "atoms_in_HSE06": {"orbital_that_takes_the_carrier": "By Löwdin's projections at x = 0.44 and one k-point, which can make like atoms differ, it has 45% on P1 (mostly s), 14% on O1 (mostly p), 12% on O7 (mostly p) and 10% on P2 (mostly s), and 0% on the half of the atoms that is furthest from the defect.", "bonds_and_near_distances_that_change_most_Å_from_-1_to_-2": ["Si1–O1 2.947 → 1.818", "O7–P1 1.965 → 2.825", "Si1–O10 1.626 → 1.749", "O1–P1 1.508 → 1.584", "Si1–O8 1.614 → 1.663", "Si1–O9 1.607 → 1.649"], "columns": "atom | place at x = 0, in Å from the defect's middle | move to x = 1, in Å | moments at x = 0 and 1, in μB | Bader charges likewise", "nearest_atoms": ["O1 | 0.75 -1.08 -0.24 | 0.64 -0.73 0.19 | 0.16 0.00 | -1.50 -1.62", "P1 | 0.84 0.27 -0.90 | -0.06 -0.72 0.31 | 0.43 0.00 | 2.92 2.39", "P2 | -1.45 0.61 0.91 | 0.07 0.13 0.03 | 0.06 0.00 | 2.41 2.37", "O2 | -2.18 -0.72 1.47 | 0.11 0.10 0.07 | 0.01 0.00 | -1.64 -1.64", "O3 | -2.57 1.07 -0.17 | 0.06 -0.01 -0.01 | 0.00 0.00 | -1.63 -1.63", "O4 | 1.33 -0.11 -2.41 | 0.06 -0.30 0.29 | 0.04 0.00 | -1.63 -1.63", "O5 | -1.77 1.68 2.11 | -0.06 0.16 -0.02 | 0.02 0.00 | -1.62 -1.62", "O6 | 2.20 0.93 -0.25 | -0.30 -0.37 0.34 | 0.03 0.00 | -1.63 -1.62", "O7 | 0.44 2.09 -1.52 | -0.30 0.12 0.22 | 0.17 0.00 | -1.50 -1.59", "O8 | 0.94 -2.73 2.06 | 0.12 0.01 0.13 | 0.00 0.00 | -1.67 -1.67", "Si1 | 0.91 -3.81 0.86 | 0.09 0.38 -0.18 | 0.00 0.00 | 3.35 3.36", "O9 | 2.37 -3.93 0.18 | 0.07 -0.07 -0.08 | 0.00 0.00 | -1.68 -1.67", "O10 | 0.55 -5.25 1.54 | 0.01 0.28 -0.13 | 0.00 0.00 | -1.67 -1.66"]}, "curves_in_HSE06": {"columns": "x | Q in u½Å | the cell's energy in eV above its own minimum, of P_Si–P_Si(-1) | of P_Si–P_Si(-2). Brackets mark a point that the curve leaves out, as one charge's electrons are changing their state there or before it, and a dash one that wasn't obtained.", "points": ["-0.60 | -5.44 | 2.695 | –", "-0.48 | -4.33 | 1.465 | (4.325)", "-0.34 | -3.07 | 0.643 | (3.492)", "-0.19 | -1.73 | 0.182 | (2.850)", "0.00 | 0.00 | 0.000 | 2.124", "0.11 | 1.01 | 0.050 | 1.739", "0.22 | 2.02 | 0.182 | 1.406", "0.33 | 3.03 | 0.373 | 1.126", "0.44 | 4.04 | 0.597 | 0.886", "0.56 | 5.05 | 0.836 | 0.665", "0.67 | 6.07 | 1.076 | 0.453", "0.78 | 7.08 | 1.318 | 0.248", "0.89 | 8.09 | 1.583 | 0.077", "1.00 | 9.10 | 1.924 | 0.000", "1.16 | 10.54 | 2.726 | 0.267", "1.23 | 11.18 | 3.295 | 0.634", "1.32 | 12.00 | 4.321 | 1.443", "1.40 | 12.77 | (5.681) | 2.644"]}, "host_crystal": {"primitive_cell_Å": ["4.9192 0.0000 0.0000", "-2.4596 4.2602 0.0000", "0.0000 0.0000 5.4160"], "supercell_matrix": [[-2, 1, 0], [-2, -3, 0], [2, 1, 2]], "nearest_image_Å": 13, "means_over_directions_in_r²SCAN": {"optical_permittivity": 2.4, "static_permittivity": 4.5, "mean_longitudinal_optical_phonon_meV": 124}, "masses_of_one_band_and_valley_in_HSE06": {"electron": {"density_of_states": 0.49, "harmonic_mean": 0.49}, "hole": {"density_of_states": 4.2, "harmonic_mean": 3.0}}}, "notes_on_the_results": {"notes_with_values_in_HSE06_unless_they_name_another_method": ["P_Si–P_Si(-1) is never the lowest charge (a negative U), by at least 1.01 eV: 0 and -2 are equal at 6.88 eV from the valence band's edge.", "This P_Si–P_Si(-2) lies 0.60 eV above the lowest that was found at that charge, and so is metastable. The level between the two charges' lowest states is at 5.87 eV from the valence band's edge.", "In P_Si–P_Si(-2), P has left its site.", "In HSE06, DD-r²SCAN, HISS and r²SCAN an atom moves by over 0.6 Å, so one straight vibration describes the change only roughly.", "A level that involves a strongly relaxed state can depend on the cell. "]}, "run_times": ["HSE06 relaxation and search for lower electronic states in our DFT code, 4 runs (144 atoms): 17 to 28 s each on one H100.", "HSE06 in our DFT code: both charges' relaxations, the points of both curves, and the searches for lower electronic states (144 atoms): 154 s on one H100.", "HSE06 relaxation of the perfect supercell, and band edges in the primitive cell, in our DFT code (144 atoms): 15 s on one H200.", "HSE06 electron–phonon couplings with the band edges in our DFT code (144 atoms): 117 s on one H100.", "DD-r²SCAN in our DFT code: both charges' relaxations, the points of both curves, and the searches for lower electronic states (144 atoms): 271 s on one H100.", "DD-r²SCAN relaxation of the perfect supercell, and band edges in the primitive cell, in our DFT code (144 atoms): 14 s on one H200.", "HISS in our DFT code: both charges' relaxations, the points of both curves, and the searches for lower electronic states (144 atoms): 195 s on one H100.", "HISS relaxation of the perfect supercell, and band edges in the primitive cell, in our DFT code (144 atoms): 24 s on one H200.", "r²SCAN in our DFT code: both charges' relaxations, the points of both curves, and the searches for lower electronic states (144 atoms): 772 s on 32 vCPUs (AMD EPYC 9755).", "r²SCAN relaxation of the perfect supercell, and band edges in the primitive cell, in our DFT code (144 atoms): 10 s on 32 vCPUs (AMD EPYC)."]}